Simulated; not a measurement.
{"formula": "NbV4Cr5", "space_group": "P4/mmm", "property": "magnetic moments under pressure", "method": {"name": "r²SCAN, from cells of slightly less and more volume with the shape and atoms relaxed, at 0 K", "program": "dft", "known_error": "In our tests of r²SCAN on three strongly magnetic metals, the net moment's fall with pressure was within 12% of the measured one in two of them, but three times too small in YFe₂, and in 29 crystals whose d ln m/d ln V was 1 or more, another meta-GGA found no magnetic order in half, and typically differed by a factor of two in the rest."}, "notes": ["r²SCAN can give V, Cr or Mn moments that are too large, or that the real metal lacks, and may then make it far too soft. In one test, on ten metals in which a third or more of the atoms were of those elements and had at least 1 μB, three bulk moduli were 24 to 43% below the measured ones, and the rest within 18%.", "The remaining notes are on the crystal's structure and ground state.", "r²SCAN puts the magnetic metals Cr, Fe and Co too low in energy beside many of their compounds, so one that has been made can seem unstable, most of all where that element is among its competing phases.", "r²SCAN can give a metal moments that are too large, or that the real one lacks, and can choose the wrong order."], "caution": "The crystal's structure or ground state is in some doubt; see the notes after the results.", "values": {"log_moment_slope_with_log_volume": 3.64, "hydrostatic_bulk_modulus_GPa": 139}, "structure": {"cell": {"a": 2.983, "c": 14.936}, "sites": [["Nb", "1a", 0, 0, 0], ["V", "2g", 0, 0, 0.2058], ["V", "2g", 0, 0, 0.4028], ["Cr", "1d", 0.5, 0.5, 0.5], ["Cr", "2h", 0.5, 0.5, 0.1097], ["Cr", "2h", 0.5, 0.5, 0.3042]], "relaxed_in": "r²SCAN", "starting_structure": "a calculated one from the Alexandria database"}, "ground_state": {"method": "r²SCAN", "program": "dft", "energy_above_hull_meV_per_atom": 84, "magnetic_order": "antiferromagnetic", "kind_of_order_is_decided_in_this_method": false}, "notes_on_the_results": {"notes": ["With 2% less and more volume (steps of 0.02 in ln V), and the shape and atoms relaxed, in the same magnetic order, the pressure changes by +2.93 and −2.63 GPa, which is a bulk modulus of 139 GPa. Each 1% of volume changes a by 0.33% and c by 0.34%.", "The integral of the spin density's size, which is 1.41 μB per atom, changes by −7.38% when squeezed and by +7.20% when stretched, so d ln m/d ln V is 3.64.", "The remaining notes are on the crystal's structure and ground state.", "The magnetic order is undecided, since the lowest states are too close to rank with confidence."]}, "run_times": {"this_property": ["r²SCAN relaxation in a fixed cell, 5 runs (20 atoms, 324 k-points, spin-polarised): from 25 s (1 step) to 59 s (3 steps) on 16 vCPUs (AMD EPYC), summing to 3.5 min."]}}